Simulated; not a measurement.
{"formula": "MoFe2Rh5", "space_group": "I4/mmm", "property": "electric field gradients and quadrupole couplings", "method": {"name": "r²SCAN", "program": "dft", "known_error": "In our tests on 74 crystals, none a known magnet or with a U, 83 quadrupole couplings lay typically 10% from the measured ones, but small ones can be far off, and in four salts with nearly degenerate d orbitals Fe's Mössbauer splittings were mostly 1.6 to 3 times too large."}, "notes": ["The gradients are those of the magnetic state, whose order, uneven filling of the orbitals or slight distortion can give a site a gradient or an asymmetry that the structure's symmetry forbids.", "The remaining notes are on the crystal's structure and ground state.", "r²SCAN puts the magnetic metals Cr, Fe and Co too low in energy beside many of their compounds, so one that has been made can seem unstable, most of all where that element is among its competing phases.", "r²SCAN can give a metal moments that are too large, or that the real one lacks, and can choose the wrong order."], "caution": "Some of these results are doubtful; see the notes after them.", "structure": {"cell": {"a": 3.87, "c": 14.517}, "sites": [["Mo", "2a", 0, 0, 0], ["Fe", "4e", 0, 0, 0.2523], ["Rh", "2b", 0, 0, 0.5], ["Rh", "8g", 0, 0.5, 0.129]], "relaxed_in": "r²SCAN", "starting_structure": "a calculated one from the Alexandria database"}, "values": {"sites": null}, "ground_state": {"method": "r²SCAN", "program": "dft", "energy_above_hull_meV_per_atom": 77, "magnetic_order": "antiferromagnetic"}, "notes_on_the_results": {"notes": ["The gradients are for atoms at rest. Vzz is the tensor's principal value of largest size, in 10²¹ V/m², and η its asymmetry. C_Q is the size of eQVzz/h, for ⁹⁵Mo, which has spin 5/2 and Q = −22 mb (Stone, IAEA, INDC(NDS)-0833, 2021). A site's number counts its element's sites in the structure's order. None is given as a value, since a gradient at Mo didn't settle.", "The gradient at Mo didn't settle, since its Vzz of about −0.38 changes by 0.10 on a coarser mesh of k-points.", "Vzz at other sites: Fe −1.76, Rh1 −4.02, Rh2 −2.21.", "At another element's site that isn't called unsure, a coarser mesh of k-points may change the gradient by up to a quarter, or by 0.04 × 10²¹ V/m² where it is small.", "The remaining notes are on the crystal's structure and ground state.", "Against the structure on which the magnetic orders were first compared, the lowest one's relaxation strains the crystal by up to 1.2%."]}, "run_times": {"this_property": ["r²SCAN single point with electric field gradients, 2 runs (8 atoms, spin-polarised): 81 s (1,728 k-points) and 2.0 min (3,888 k-points) on 16 vCPUs."]}}